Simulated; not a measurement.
{"material": "amorphous SiO₂/largely crystalline HfO₂ with an oxide layer of 75% Ga and 25% Be", "family": "dipole layers between amorphous silica and largely crystalline hafnia", "design": {"dopant": "Be", "codopant": "Ga", "share": 75}, "added_cations_1e14_per_cm2": {"Be": 1.81, "Ga": 5.44}, "method": "Learned potentials made this structure. NEP89 quenched the two films, and PET-MAD relaxed them, and then, with every mass set to 25 u, melted the middle of the stack at 5000 K, held it at 3200 K for 4.5 ps, cooled it to 1400 K in 9 ps and then to 100 K, and relaxed it. r²SCAN at 500 eV (PAW, Γ point, dipole correction) then relaxed it for up to 12 steps, towards 0.12 eV/Å. Atoms tagged 0 stayed where the potentials put them, and those tagged 2 moved as one body. The undoped stacks' and crystalline oxides' values were calculated beforehand in the DFT code, with the same PAW files. A threshold shift is the vacuum step of a blank, which is the same stack with a layer of HfO₂, less this stack's.", "check_against_measurements": "This method missed its check: for six elements, differences between mean shifts were 0.32 V off, where 0.25 was allowed and predicting no change gives 0.44. That supports a large change's direction, and not its size. The other quantities are unchecked. No measured shift was compared for Be. No measured shift was compared for Ga.", "limits": "There is no silicon channel, gate metal or fixed charge, and the layer was put at the interface by hand. The potentials have no explicit long-range electrostatics. PET-MAD's energies favour large dipoles more than r²SCAN's do, so it probably exaggerates differences between layers. The slab's free faces can set its gap. The melt's height is fixed by an assumed volume for each oxide, which the added thickness mostly repeats.", "note": "This is one small glass. Its step scatters from glass to glass by 0.6 to 1.2 V, depending on the layer, so only the mean of many is a prediction. A state's shares are as the DFT code divides it among the atoms, and another division would give other shares.", "zero_of_the_shifts": "The blank only adds HfO₂ to HfO₂, which should shift nothing, yet its vacuum step lies 0.26 ± 0.05 V from that of the stack with no layer, for an unknown cause. So the zero of these shifts is unsure by about that much, and those from the blank were mostly more negative than the measured ones.", "threshold_shift_of_all_cells_V": {"mean": 0.163, "standard_error": 0.08, "cells": 128, "mean_from_the_stack_with_no_layer": 0.428}, "r2SCAN": {"vacuum_step_hafnia_less_silica_eV": -2.076, "slab_gap_eV": 3.525, "highest_filled_state_shares": {"Si": 0.04, "O": 0.94, "Hf": 0.0, "Be": 0.02, "Ga": 0.0}, "lowest_empty_state_shares": {"Si": 0.01, "O": 0.51, "Hf": 0.23, "Be": 0.01, "Ga": 0.24}, "threshold_shift_V": 0.836, "largest_force_left_eV_per_angstrom": 0.075, "dopants": {"Be": {"effective_coordination_number": 2.85, "oxygen_bond_angstrom": 1.527, "share_of_its_oxygens_on_Si": 0.5, "share_of_its_oxygens_on_Hf": 0.33}, "Ga": {"effective_coordination_number": 3.87, "oxygen_bond_angstrom": 1.855, "share_of_its_oxygens_on_Si": 0.55, "share_of_its_oxygens_on_Hf": 0.55}}, "Si_O_Si_bridges": 37, "oxygens_on_one_Si": 23, "O_O_bonds": 0}, "structure_from_the_learned_potentials": {"cell_angstrom": [10.5, 10.5, 28.0], "elements": "Si Si O O O O Si Si O Si Si Si O O Si O O O O O Si Si Si O Si Si O O Si Si O Si O O O O O Si Si O O O O O O O O O O O Si O Si O O O Si O O O Si O O O O O O O O Si Si O O O O O Hf Hf Hf O O O Hf O O O O O Hf O Hf O Hf O O O O Hf O O Hf O Hf Hf Hf O O Hf Hf O Hf O O O O O Hf O O O O O Hf Hf Hf O Hf O Hf O O O O O O Hf O O O O O Hf O Hf Be Ga Ga O O O Ga O Be O O Ga O Ga O O O Ga O", "tags": "1110111010001000001010101001111100010000111001100100101001011110011001011121111112121222212121211222122211121122221211122121211222111122222211211111111111111111111", "positions_angstrom": [[9.907, 0.478, 11.469], [8.042, 1.124, 8.989], [1.731, 5.639, 9.314], [2.651, 1.291, 7.034], [1.741, 0.388, 13.622], [6.764, 9.376, 11.822], [2.874, 9.846, 12.868], [8.625, 1.405, 5.925], [8.27, 3.132, 14.573], [2.862, 2.906, 6.965], [1.826, 6.92, 8.318], [10.411, 3.842, 5.875], [5.121, 4.881, 12.736], [6.499, 3.457, 7.198], [7.624, 4.631, 7.242], [4.256, 3.054, 6.043], [7.015, 5.874, 6.418], [8.949, 10.359, 5.502], [7.176, 0.21, 14.636], [7.37, 8.236, 5.377], [1.312, 0.692, 15.182], [3.783, 0.12, 7.072], [1.888, 3.99, 9.393], [3.461, 9.398, 6.041], [7.345, 7.943, 11.446], [7.291, 8.768, 8.583], [8.755, 1.414, 7.568], [10.404, 8.306, 13.955], [10.197, 8.007, 12.371], [7.18, 4.015, 10.021], [0.691, 6.852, 11.861], [4.912, 4.427, 19.186], [2.096, 7.242, 5.172], [6.136, 8.044, 7.693], [7.091, 1.838, 5.439], [3.434, 2.224, 12.216], [9.135, 4.276, 6.788], [0.604, 6.722, 5.659], [6.324, 7.329, 6.229], [3.176, 3.6, 8.423], [0.625, 1.558, 11.349], [8.887, 0.919, 12.601], [7.294, 2.43, 9.604], [7.843, 4.937, 8.806], [9.776, 2.42, 5.293], [7.669, 7.932, 9.87], [1.787, 8.233, 9.263], [1.421, 3.504, 6.458], [3.222, 7.095, 7.494], [0.699, 2.992, 9.103], [3.409, 7.758, 6.016], [8.639, 8.682, 7.624], [5.179, 5.699, 11.284], [4.869, 7.239, 5.508], [3.864, 5.664, 18.86], [10.0, 7.893, 5.394], [8.78, 8.806, 5.975], [1.404, 0.325, 9.258], [7.026, 10.352, 8.831], [5.656, 4.616, 10.168], [4.617, 1.602, 13.047], [7.675, 4.091, 11.603], [2.041, 4.087, 11.046], [5.224, 0.85, 6.847], [3.758, 9.966, 8.533], [0.858, 3.54, 13.678], [3.832, 6.449, 10.906], [0.204, 5.249, 5.038], [0.657, 6.54, 7.276], [2.463, 9.712, 9.589], [5.748, 2.313, 6.326], [9.305, 0.749, 9.957], [5.962, 4.127, 17.865], [6.595, 1.96, 19.345], [7.919, 2.471, 22.956], [4.989, 2.585, 14.312], [10.126, 3.828, 15.4], [4.997, 0.885, 18.778], [5.119, 7.651, 18.75], [3.345, 8.022, 17.919], [2.685, 8.466, 13.669], [2.669, 5.976, 22.95], [10.116, 7.894, 18.852], [10.36, 2.474, 22.899], [0.915, 4.077, 17.116], [7.921, 5.97, 22.951], [2.662, 9.475, 22.954], [10.314, 7.727, 20.942], [9.065, 7.723, 22.529], [0.41, 5.658, 14.902], [6.478, 9.471, 21.429], [1.159, 2.758, 19.289], [9.066, 0.72, 22.531], [1.072, 5.92, 19.226], [7.591, 4.218, 21.139], [8.877, 4.504, 16.845], [8.9, 9.399, 18.854], [3.812, 0.722, 22.529], [5.064, 0.721, 20.944], [7.594, 0.719, 21.143], [5.058, 3.224, 16.227], [5.065, 7.72, 20.942], [3.812, 7.724, 22.526], [3.815, 4.223, 22.531], [8.405, 0.952, 18.944], [5.811, 9.523, 19.151], [2.993, 0.584, 18.298], [1.229, 5.976, 21.423], [1.386, 7.706, 15.042], [6.174, 5.828, 19.411], [6.479, 5.97, 21.428], [7.592, 7.722, 21.141], [5.064, 4.221, 20.946], [10.316, 0.722, 20.943], [1.11, 9.219, 19.249], [10.361, 5.975, 22.896], [2.388, 2.532, 17.795], [8.28, 1.162, 17.083], [3.37, 4.09, 16.736], [2.342, 7.726, 21.135], [2.344, 0.725, 21.138], [5.238, 1.424, 16.916], [6.478, 2.468, 21.429], [6.735, 3.619, 13.286], [1.226, 9.476, 21.424], [0.841, 7.407, 17.076], [10.161, 4.287, 18.788], [10.356, 9.476, 22.898], [1.229, 2.474, 21.426], [2.667, 2.475, 22.955], [10.368, 9.431, 11.579], [8.673, 7.493, 12.233], [8.916, 6.13, 18.824], [9.084, 2.747, 19.157], [5.103, 9.471, 22.896], [9.066, 4.22, 22.526], [5.109, 2.471, 22.903], [5.111, 5.975, 22.902], [7.914, 9.471, 22.962], [2.343, 4.224, 21.139], [6.358, 7.24, 17.259], [7.367, 5.618, 17.647], [10.315, 4.22, 20.941], [2.346, 5.954, 17.508], [1.316, 4.994, 13.857], [2.192, 9.491, 17.808], [2.209, 5.975, 11.477], [6.138, 1.791, 12.386], [2.824, 9.726, 11.234], [4.313, 0.037, 13.299], [7.216, 0.221, 12.862], [2.622, 5.534, 13.324], [0.658, 1.559, 9.641], [3.106, 6.5, 15.663], [5.8, 4.868, 15.13], [4.177, 5.568, 14.352], [2.259, 1.739, 15.935], [1.702, 2.692, 12.281], [1.455, 9.733, 16.023], [4.067, 2.958, 18.999], [10.347, 1.486, 15.277], [8.461, 1.208, 15.302], [6.269, 6.797, 11.696]]}, "structure_after_r2SCAN": {"cell_angstrom": [10.5, 10.5, 28.0], "elements": "Si Si O O O O Si Si O Si Si Si O O Si O O O O O Si Si Si O Si Si O O Si Si O Si O O O O O Si Si O O O O O O O O O O O Si O Si O O O Si O O O Si O O O O O O O O Si Si O O O O O Hf Hf Hf O O O Hf O O O O O Hf O Hf O Hf O O O O Hf O O Hf O Hf Hf Hf O O Hf Hf O Hf O O O O O Hf O O O O O Hf Hf Hf O Hf O Hf O O O O O O Hf O O O O O Hf O Hf Be Ga Ga O O O Ga O Be O O Ga O Ga O O O Ga O", "tags": "1110111010001000001010101001111100010000111001100100101001011110011001011121111112121222212121211222122211121122221211122121211222111122222211211111111111111111111", "positions_angstrom": [[9.94, 0.375, 11.45], [8.063, 1.094, 8.987], [1.747, 5.63, 9.318], [2.651, 1.291, 7.034], [1.856, 0.194, 13.548], [6.657, 9.222, 11.864], [3.006, 9.694, 12.811], [8.625, 1.405, 5.925], [8.402, 2.932, 14.516], [2.862, 2.906, 6.965], [1.826, 6.92, 8.318], [10.411, 3.842, 5.875], [5.146, 4.725, 12.653], [6.499, 3.457, 7.198], [7.624, 4.631, 7.242], [4.256, 3.054, 6.043], [7.015, 5.874, 6.418], [8.949, 10.359, 5.502], [7.211, 0.093, 14.633], [7.37, 8.236, 5.377], [1.476, 0.44, 15.124], [3.783, 0.12, 7.072], [1.893, 3.98, 9.386], [3.461, 9.398, 6.041], [7.354, 7.857, 11.435], [7.291, 8.768, 8.583], [8.755, 1.414, 7.568], [10.565, 8.136, 13.928], [10.255, 7.931, 12.342], [7.209, 3.976, 9.99], [0.686, 6.76, 11.763], [5.247, 4.141, 19.111], [2.096, 7.242, 5.172], [6.136, 8.044, 7.693], [7.091, 1.838, 5.439], [3.546, 2.046, 12.035], [9.135, 4.276, 6.788], [0.604, 6.722, 5.659], [6.324, 7.329, 6.229], [3.176, 3.6, 8.423], [0.601, 1.518, 11.339], [8.923, 0.714, 12.623], [7.331, 2.403, 9.586], [7.843, 4.937, 8.806], [9.776, 2.42, 5.293], [7.692, 7.937, 9.869], [1.771, 8.23, 9.252], [1.421, 3.504, 6.458], [3.222, 7.095, 7.494], [0.691, 2.985, 9.117], [3.409, 7.758, 6.016], [8.639, 8.682, 7.624], [5.213, 5.595, 11.231], [4.869, 7.239, 5.508], [4.23, 5.411, 18.805], [10.0, 7.893, 5.394], [8.78, 8.806, 5.975], [1.428, 0.316, 9.286], [7.026, 10.352, 8.831], [5.666, 4.51, 10.117], [4.702, 1.482, 12.946], [7.735, 4.049, 11.559], [2.11, 4.026, 11.029], [5.224, 0.85, 6.847], [3.758, 9.966, 8.533], [1.102, 3.322, 13.66], [3.884, 6.391, 10.887], [0.204, 5.249, 5.038], [0.657, 6.54, 7.276], [2.483, 9.688, 9.576], [5.748, 2.313, 6.326], [9.292, 0.658, 9.965], [6.29, 3.889, 17.788], [6.948, 1.689, 19.252], [8.302, 2.195, 22.866], [5.008, 2.477, 14.212], [10.35, 3.548, 15.359], [5.344, 0.633, 18.67], [5.472, 7.4, 18.66], [3.684, 7.745, 17.828], [2.855, 8.291, 13.576], [3.052, 5.7, 22.859], [10.486, 7.616, 18.763], [10.744, 2.198, 22.808], [1.197, 3.77, 17.005], [8.304, 5.694, 22.861], [3.046, 9.199, 22.863], [10.698, 7.451, 20.852], [9.449, 7.447, 22.438], [0.518, 5.423, 14.843], [6.862, 9.195, 21.338], [1.544, 2.501, 19.205], [9.45, 0.444, 22.44], [1.438, 5.641, 19.136], [7.975, 3.942, 21.049], [9.148, 4.172, 16.845], [9.272, 9.113, 18.782], [4.196, 0.446, 22.439], [5.448, 0.445, 20.854], [7.977, 0.443, 21.052], [5.37, 3.056, 16.117], [5.449, 7.444, 20.852], [4.196, 7.448, 22.436], [4.198, 3.947, 22.44], [8.745, 0.654, 18.849], [6.165, 9.267, 19.043], [3.344, 0.295, 18.207], [1.612, 5.7, 21.332], [1.581, 7.42, 14.909], [6.549, 5.59, 19.333], [6.862, 5.694, 21.337], [7.976, 7.446, 21.05], [5.448, 3.946, 20.855], [10.7, 0.446, 20.853], [1.49, 8.932, 19.162], [10.745, 5.699, 22.806], [2.732, 2.252, 17.698], [8.534, 0.844, 16.995], [3.691, 3.86, 16.72], [2.726, 7.45, 21.044], [2.727, 0.45, 21.047], [5.471, 1.26, 16.818], [6.861, 2.192, 21.339], [6.864, 3.482, 13.234], [1.61, 9.2, 21.333], [1.164, 7.138, 16.982], [10.507, 3.992, 18.704], [10.74, 9.2, 22.808], [1.613, 2.198, 21.335], [3.051, 2.199, 22.864], [10.466, 9.35, 11.553], [8.697, 7.516, 12.254], [9.284, 5.866, 18.765], [9.483, 2.416, 19.083], [5.487, 9.195, 22.806], [9.449, 3.944, 22.436], [5.493, 2.195, 22.812], [5.495, 5.699, 22.812], [8.298, 9.196, 22.871], [2.727, 3.948, 21.049], [6.7, 6.985, 17.174], [7.714, 5.384, 17.612], [10.699, 3.944, 20.85], [2.706, 5.728, 17.456], [1.432, 4.799, 13.795], [2.519, 9.224, 17.683], [2.243, 5.933, 11.434], [6.241, 1.668, 12.333], [2.919, 9.634, 11.188], [4.421, -0.077, 13.255], [7.224, 0.056, 12.859], [2.642, 5.546, 13.295], [0.686, 1.55, 9.646], [3.37, 6.259, 15.577], [6.039, 4.676, 14.97], [4.323, 5.396, 14.22], [2.44, 1.468, 15.876], [1.836, 2.545, 12.182], [1.679, 9.477, 15.946], [4.41, 2.68, 18.962], [10.517, 1.241, 15.2], [8.612, 1.0, 15.205], [6.364, 6.629, 11.642]]}, "run_times": ["melt and quench of 2 cells with the learned potential PET-MAD, 64 runs (163 atoms): 2,956 to 6,486 s each on 4 vCPUs (AMD EPYC).", "r²SCAN relaxation, 128 runs (163 atoms): 114 to 1,093 s each on 16 vCPUs (AMD EPYC, Intel Xeon).", "HSE06 single point, 4 runs (163 atoms): 380 to 1,127 s each on 16 vCPUs (AMD EPYC, Intel Xeon)."]}